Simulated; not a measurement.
{"property": "core-level binding energies and their shifts (XPS)", "surface": "bare TiN(100)", "species": "SiH2Cl2 (dichlorosilane), adsorbed whole. Its Si is bonded to 1 N of the surface; 2 of its Cl are each bonded to 1 Ti of the surface.", "structure_from": "r²SCAN+rVV10 in our DFT code relaxed it, after a search with a learned potential. It's the lowest structure found in which the adsorbate stays whole, but the search also met a lower product of a reaction. In that functional it lies at -1.80 eV from the clean slab and the free adsorbate.", "series": ["Core levels after adsorption of the chlorosilanes on bare TiN(100), changing the number of Cl", "Core levels after adsorption of the disubstituted silanes, SiH2X2, on bare TiN(100), changing the group X", "Core levels after adsorption of SiH2Cl2 on the bare (100) faces of cubic nitrides and carbides, changing the compound", "Core levels after adsorption of SiH2Cl2 on the metals, nitrides and oxides that meet in selective deposition, changing the surface"], "slab": "The slab was cut from the bulk crystal, with 4 atomic layers. The lowest 2 are held at the bulk's places. Here its cell has 52 Ti, 52 N, Si, 2 H and 2 Cl in all, on 1.16 nm², which makes 0.86 of the added species per nm².", "definition": "A binding energy is the energy that takes one electron out of that atom's core shell, with the other electrons relaxed and the nuclei held, as in the main line of an X-ray photoelectron spectrum (XPS). It counts from the Fermi level. For a shift from a gas, the clean face's work function is added. A shift is this line less the other, so that a positive one is a higher binding energy. Its initial-state part is the change in the depth of the shell's Kohn–Sham level without a hole, and its final-state part is the rest, which is negative where the hole is better screened. Satellites, multiplets and vibrations are left out.", "method": "Plane-wave PAW DFT in VASP 6.6.1, in r²SCAN, RPBE and PBEsol, all on that one structure, with a cutoff of 450 eV, real-space projectors, Gaussian smearing of 0.15 eV, a Γ-centred 3×3 mesh, and the Coulomb kernel cut off across the vacuum. The PAW files are Ti_sv, N_GW, Si_GW, H and Cl_GW. Each energy is the difference of two self-consistent total energies, with and without the hole (ΔSCF). The hole is spherical and has no spin, and the rest of the core is frozen. The runs have no spin. The electron goes to the Fermi level. Our own classical correction, for a charge and its mirror image with the calculated dipole, takes out the repulsion of the hole's periodic images. Charges are Bader's, from critic2, and count the hole's own. They're only a rough guide to a shift, since a hole makes its atom's basin swell, and the border between two atoms of one element moves easily. So a species' gain of Bader electrons overstates what the hole draws from the slab, most of all where its atom is bonded to the surface. A bond here is a distance within about 0.4 Å of the sum of two covalent radii.", "scale": "The calculation gives only differences, so each functional is made to match one measured line of each element, which no shift depends on: Si 2p3/2 at 107.1 eV in SiH4 gas (our estimate from the 107.3 eV that Ozaki et al., 2016 give for Si 2p, which we take for the doublet's centre); Cl 2p3/2 at 207.39 eV in HCl gas (as given by Beach, 1985); Ti 2p3/2 at 453.8 eV from the Fermi level in titanium (as given by the X-Ray Data Booklet); N 1s at 405.52 eV in NH3 gas (as given by Jana and Herbert, 2023).", "known_errors": "Our lab check was on faces of metals, clean and with atoms or small molecules. r²SCAN missed 19 measured shifts of the substrate's own top atoms by 0.07 eV on average, or 20% of their mean size (RPBE by 0.06 eV and PBEsol by 0.06 eV), and by 0.1 at most, and had the right sign in 15 of the 15 of 0.2 eV or more. It missed 34 binding energies by 0.20 eV on average, or 0.05% (RPBE by 0.26 eV and PBEsol by 0.27 eV), and by 0.7 at most. In a change of those from one species or surface to another it missed by 0.29 eV, or 23% of the changes' mean size. That met our own marks. It had no case like this one, with such a species on this sort of substrate, so these values' errors may be larger. The scale of Ti is set in a metallic crystal, and carries over to other materials less well. On such scales r²SCAN's binding energies of gases were off from measurements by -0.1 to +0.1 eV for Sn, -1.2 to -0.3 eV for Ti, -1.1 to -0.3 eV for Cr, +0.3 to +0.4 eV for Fe and +0.2 to +0.9 eV for Co (at most 0.3%), and no other element was tested. A distance between such a line and another element's has that error too, and shifts between like compounds should be surer. On the molecules by which we chose the PAW files, r²SCAN's shifts differed on average from those of all-electron PySCF, whose whole core relaxes, by 0.18 eV for Si (7%; 6 molecules; 0.11 eV in the final-state part alone), 0.09 eV for Cl (3%; 7 molecules; 0.03 eV in the final-state part alone), 0.09 eV for Ti (3%; 3 molecules; 0.10 eV in the final-state part alone) and 0.04 eV for N (1%; 8 molecules; 0.02 eV in the final-state part alone). In tests on Al, Cu or Ru, a line moved by 0.02 eV on average and 0.07 at most with the holes twice as far apart, at the same coverage (6 holes, in PBEsol); by 0.01 eV on average and 0.02 at most with a finer k-mesh (6 holes, in PBEsol); by 0.04 eV on average and 0.14 at most with a cutoff of 600 eV and exact projectors (6 holes, in r²SCAN). At the top of a tall species the holes' distance moved one by 0.11 eV. No thicker slab of a metal was tested. No shift of a surface species from a free molecule was checked against measurements, and such a one also has the error of the face's vacuum level. The lines are for this coverage, and include the field of the species in the other cells. In three PBEsol tests outside metals, a quarter of the coverage moved a line by 0.14 to 0.37 eV, or 14 to 27% of the species' change to the vacuum level. A line also depends on its structure: bonds 0.02 Å shorter moved one molecule's Hf 4f by 0.22 eV.", "substrate": {"about": "Its own lines are of a hole in a supercell of 128 atoms of the bulk crystal, at the slab's calculated lattice. The scales' crystals have lattices of their own, so even a pure metal's line can differ a little from the one that sets its scale.", "binding_energy_eV": {"Ti 2p3/2": {"r²SCAN": 454.73, "RPBE": 454.75, "PBEsol": 454.76}, "N 1s": {"r²SCAN": 397.22, "RPBE": 397.22, "PBEsol": 397.43}}, "clean_face's_work_function_eV": {"r²SCAN": 2.71, "RPBE": 2.63, "PBEsol": 2.91}, "work_function_with_the_species_in_r²SCAN_eV": 3.4}, "lines": [{"line": "Si 2p3/2", "atom": "Si1", "which_is": "Si in SiH2Cl2, bonded to 2 H and 2 Cl, and to N of the surface", "atoms_like_it_with_itself": 1, "bond_lengths_ang": {"H": [1.54, 1.54], "Cl": [2.22, 2.22], "surface N": [1.73]}, "height_over_the_clean_face's_outermost_heavy_atom_ang": 1.8, "binding_energy_eV": {"r²SCAN": 101.93, "RPBE": 101.78, "PBEsol": 101.74}, "shifts": [{"from": "free SiH2Cl2's Si bonded to 2 H and 2 Cl", "eV": {"r²SCAN": -4.21, "RPBE": -4.29, "PBEsol": -4.09}, "initial-state_part_in_r²SCAN_eV": -0.85, "final-state_part_in_r²SCAN_eV": -3.36}], "in_r²SCAN": {"bader_charge_without_and_with_the_hole_e": [2.78, 1.8], "species'_gain_of_bader_electrons_with_the_hole": 1.04, "correction_for_the_hole's_images_already_included_eV": 0.0}}, {"line": "Cl 2p3/2", "atom": "Cl2", "which_is": "Cl in SiH2Cl2, bonded to Si, and to Ti of the surface", "atoms_like_it_with_itself": 2, "bond_lengths_ang": {"Si": [2.22], "surface Ti": [2.64]}, "height_over_the_clean_face's_outermost_heavy_atom_ang": 2.5, "binding_energy_eV": {"r²SCAN": 199.94, "RPBE": 199.83, "PBEsol": 199.78}, "shifts": [{"from": "free SiH2Cl2's Cl bonded to Si", "eV": {"r²SCAN": -3.81, "RPBE": -3.93, "PBEsol": -3.77}, "initial-state_part_in_r²SCAN_eV": -1.15, "final-state_part_in_r²SCAN_eV": -2.66}], "in_r²SCAN": {"bader_charge_without_and_with_the_hole_e": [-0.76, -0.09], "species'_gain_of_bader_electrons_with_the_hole": 0.56, "correction_for_the_hole's_images_already_included_eV": -0.03}}, {"line": "Ti 2p3/2", "atom": "Ti3", "which_is": "surface Ti bonded to 5 N, and to Cl of the species", "atoms_like_it_with_itself": 2, "bond_lengths_ang": {"N": [2.01, 2.05, 2.12, 2.14, 2.25], "species Cl": [2.64]}, "height_over_the_clean_face's_outermost_heavy_atom_ang": -0.1, "binding_energy_eV": {"r²SCAN": 454.72, "RPBE": 454.74, "PBEsol": 454.74}, "shifts": [{"from": "the substrate's own line", "eV": {"r²SCAN": -0.01, "RPBE": -0.02, "PBEsol": -0.02}, "initial-state_part_in_r²SCAN_eV": 0.07, "final-state_part_in_r²SCAN_eV": -0.08}], "in_r²SCAN": {"bader_charge_without_and_with_the_hole_e": [1.81, 1.43], "correction_for_the_hole's_images_already_included_eV": 0.0}}, {"line": "N 1s", "atom": "N4", "which_is": "surface N bonded to 5 Ti, and to Si of the species", "atoms_like_it_with_itself": 1, "bond_lengths_ang": {"Ti": [2.17, 2.22, 2.22, 2.25, 2.25], "species Si": [1.73]}, "height_over_the_clean_face's_outermost_heavy_atom_ang": 0.1, "binding_energy_eV": {"r²SCAN": 397.59, "RPBE": 397.54, "PBEsol": 397.73}, "shifts": [{"from": "the substrate's own line", "eV": {"r²SCAN": 0.38, "RPBE": 0.32, "PBEsol": 0.3}, "initial-state_part_in_r²SCAN_eV": 0.05, "final-state_part_in_r²SCAN_eV": 0.33}], "in_r²SCAN": {"bader_charge_without_and_with_the_hole_e": [-2.06, -1.65], "correction_for_the_hole's_images_already_included_eV": 0.0}}], "agreement_of_the_functionals": {"shifts_whose_sign_they_agree_on": 3, "shifts_whose_sign_they_disagree_on": 0, "other_shifts_within_0.1_eV_of_zero_in_one_or_more": 1, "their_mean_span": "0.11 eV, or 5% of the shifts' mean size"}, "clean_face's_top_atoms'_binding_energies_in_r²SCAN_eV": ["N bonded to 5 Ti, 0.0 Å deep: 396.83", "Ti bonded to 5 N, 0.2 Å deep: 454.80", "N bonded to 6 Ti, 2.2 Å deep: 397.44", "Ti bonded to 6 N, 2.2 Å deep: 454.55"], "structure": {"about": "In Å, with z along the outward normal. The atoms with lines are numbered, and the rest of the species and the slab's nearest atoms follow.", "cell_ang": [[10.77, 0.0, 0.0], [0.0, 10.77, 0.0], [0.0, 0.0, 19.0]], "atoms": ["Si1 0.00 0.00 0.00", "Cl2 -0.41 2.05 0.74", "Ti3 0.43 -2.21 -1.90", "N4 0.00 0.00 -1.73", "H -1.49 -0.29 0.24", "H 1.49 0.29 0.24", "Cl 0.41 -2.05 0.74", "N 0.84 -4.17 -1.81", "N 0.41 -2.07 -3.95", "N -1.67 -2.50 -1.83", "N 2.50 -1.67 -1.83", "Ti 0.00 0.00 -3.91", "Ti -2.17 -0.42 -1.91", "Ti 2.17 0.42 -1.91", "Ti -0.43 2.21 -1.90", "Ti 0.83 -4.12 -3.96", "Ti -1.26 -4.58 -1.96", "Ti 2.92 -3.73 -1.96", "Ti -1.65 -2.46 -3.95", "Ti 2.46 -1.65 -3.95", "N 1.67 2.50 -1.83", "N -2.50 1.67 -1.83", "N -2.07 -0.41 -3.94", "N 2.07 0.41 -3.94", "N -0.41 2.07 -3.95", "N -0.84 4.17 -1.81", "N 4.15 0.84 -1.79", "N -4.15 -0.83 -1.79", "N -1.24 -4.56 -3.95", "N 2.90 -3.73 -3.95"]}, "run_times": ["the ground state of a slab in VASP, in PBEsol and then RPBE and then r²SCAN (109 atoms): 2,288 s on 16 vCPUs (AMD EPYC).", "a core hole of a slab in VASP, in PBEsol and then RPBE and then r²SCAN, 4 runs (109 atoms): 1,646 to 3,728 s each on 16 vCPUs (AMD EPYC, Intel Xeon)."]}